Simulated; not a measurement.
{"formula": "Na4CuMo3O12", "space_group": "P-1", "property": "electric field gradients and quadrupole couplings", "method": {"name": "r²SCAN+U (U = 3 eV on Cu and 2.7 eV on Mo)", "program": "dft", "known_error": "In our tests on 74 crystals, none a known magnet or with a U, 83 quadrupole couplings lay typically 10% from the measured ones, but small ones can be far off, and in four salts with nearly degenerate d orbitals Fe's Mössbauer splittings were mostly 1.6 to 3 times too large."}, "notes": ["The gradients are for atoms at rest. Vzz is the tensor's principal value of largest size. A coupling is the size of eQVzz/h, for the isotope's tabulated quadrupole moment Q (Stone, IAEA, INDC(NDS)-0833, 2021). A site's number counts its element's sites in the structure's order.", "The gradients are those of the magnetic state, whose order, uneven filling of the orbitals or slight distortion can give a site a gradient or an asymmetry that the structure's symmetry forbids. Where it makes a site's atoms differ, the largest is given. An NQR line leaves out the hyperfine field of that order, which would split it.", "The remaining notes are on the crystal's structure and ground state.", "In our tests on ten oxides and oxychlorides of divalent Cu, the gap in r²SCAN with a U missed measured ones by 0.4 eV on average, and was from 1.0 too narrow to 0.4 too wide.", "r²SCAN+U can choose the wrong magnetic order, or give one to a crystal that really has none."], "caution": "Some of these results are doubtful; see the notes after them.", "structure": {"cell": {"a": 9.321, "b": 10.224, "c": 12.946, "alpha": 105.21, "beta": 93.14, "gamma": 106.28}, "sites": [["Na", "1a", 0, 0, 0], ["Na", "1g", 0, 0.5, 0.5], ["Na", "2i", -0.0057, 0.2462, 0.2589], ["Na", "2i", 0.1248, 0.9115, 0.4675], ["Na", "2i", 0.2219, 0.0088, 0.2367], ["Na", "2i", 0.2281, 0.516, 0.739], ["Na", "2i", 0.4411, 0.9995, 0.8754], ["Na", "2i", 0.4806, 0.6383, 0.1072], ["Na", "2i", 0.518, 0.1127, 0.6411], ["Cu", "2i", 0.1414, 0.4237, 0.9641], ["Cu", "2i", 0.4651, 0.5147, 0.3744], ["Mo", "2i", 0.1664, 0.1427, 0.7549], ["Mo", "2i", 0.1671, 0.6245, 0.2433], ["Mo", "2i", 0.1923, 0.7524, 0.9853], ["Mo", "2i", 0.23, 0.2852, 0.4756], ["Mo", "2i", 0.3814, 0.278, 0.1178], ["Mo", "2i", 0.3897, 0.7709, 0.5974], ["O", "2i", -0.0009, 0.7337, 0.0033], ["O", "2i", 0.0381, 0.2694, 0.4776], ["O", "2i", 0.0456, 0.0174, 0.807], ["O", "2i", 0.0415, 0.5072, 0.2996], ["O", "2i", 0.1114, 0.0928, 0.6154], ["O", "2i", 0.121, 0.5635, 0.0978], ["O", "2i", 0.1584, 0.3191, 0.8184], ["O", "2i", 0.1617, 0.7986, 0.2951], ["O", "2i", 0.204, 0.1808, 0.1405], ["O", "2i", 0.2136, 0.8484, 0.8908], ["O", "2i", 0.2189, 0.6762, 0.6311], ["O", "2i", 0.2457, 0.5943, 0.9263], ["O", "2i", 0.2466, 0.1158, 0.4193], ["O", "2i", 0.2706, 0.3886, 0.3823], ["O", "2i", 0.3096, 0.8555, 0.1064], ["O", "2i", 0.3251, 0.3732, 0.6125], ["O", "2i", 0.3556, 0.1415, 0.78], ["O", "2i", 0.3557, 0.8773, 0.5171], ["O", "2i", 0.3571, 0.6309, 0.2745], ["O", "2i", 0.3608, 0.39, 0.0365], ["O", "2i", 0.4675, 0.1572, 0.0468], ["O", "2i", 0.4751, 0.6455, 0.5202], ["O", "2i", 0.4919, 0.1079, 0.2868], ["O", "2i", 0.4987, 0.3863, 0.2427]], "relaxed_in": "r²SCAN+U (U = 3 eV on Cu and 2.7 eV on Mo)", "starting_structure": "a measured one from the Crystallography Open Database"}, "values": {"sites": {"Na1": {"Vzz_1e21_V_per_m2": 1.18, "asymmetry": 0.72, "isotope": "23Na", "quadrupole_coupling_size_MHz": 2.96, "highest_NQR_line_MHz": 1.6}, "Na2": {"Vzz_1e21_V_per_m2": 1.14, "asymmetry": 0.94, "isotope": "23Na", "quadrupole_coupling_size_MHz": 2.86, "highest_NQR_line_MHz": 1.63}, "Na3": {"Vzz_1e21_V_per_m2": -0.82, "asymmetry": 0.83, "isotope": "23Na", "quadrupole_coupling_size_MHz": 2.07, "highest_NQR_line_MHz": 1.15}, "Na4": {"Vzz_1e21_V_per_m2": 0.36, "asymmetry": 0.66, "isotope": "23Na", "quadrupole_coupling_size_MHz": 0.917, "highest_NQR_line_MHz": 0.49}, "Na5": {"Vzz_1e21_V_per_m2": 0.37, "asymmetry": 0.94, "isotope": "23Na", "quadrupole_coupling_size_MHz": 0.924, "highest_NQR_line_MHz": 0.525}, "Na6": {"Vzz_1e21_V_per_m2": -0.65, "asymmetry": 0.89, "isotope": "23Na", "quadrupole_coupling_size_MHz": 1.62, "highest_NQR_line_MHz": 0.912}, "Na7": {"Vzz_1e21_V_per_m2": 0.49, "asymmetry": 0.76, "isotope": "23Na", "quadrupole_coupling_size_MHz": 1.23, "highest_NQR_line_MHz": 0.67}, "Na8": {"Vzz_1e21_V_per_m2": 1.64, "asymmetry": 0.61, "isotope": "23Na", "quadrupole_coupling_size_MHz": 4.13, "highest_NQR_line_MHz": 2.19}, "Na9": {"Vzz_1e21_V_per_m2": 1.3, "asymmetry": 0.46, "isotope": "23Na", "quadrupole_coupling_size_MHz": 3.26, "highest_NQR_line_MHz": 1.69}, "Cu1": {"Vzz_1e21_V_per_m2": -17.9, "asymmetry": 0.04, "Vzz_axis": "at 84° to its shortest bond (to O)", "isotope": "63Cu", "quadrupole_coupling_size_MHz": 95.0, "highest_NQR_line_MHz": 47.5}, "Cu2": {"Vzz_1e21_V_per_m2": -18.2, "asymmetry": 0.11, "Vzz_axis": "at 85° to its shortest bond (to O)", "isotope": "63Cu", "quadrupole_coupling_size_MHz": 96.9, "highest_NQR_line_MHz": 48.6}, "Mo1": {"Vzz_1e21_V_per_m2": -2.63, "asymmetry": 0.8, "isotope": "95Mo", "quadrupole_coupling_size_MHz": 1.4, "highest_NQR_line_MHz": 0.382}, "Mo2": {"Vzz_1e21_V_per_m2": 4.65, "asymmetry": 0.66, "isotope": "95Mo", "quadrupole_coupling_size_MHz": 2.47, "highest_NQR_line_MHz": 0.692}, "Mo3": {"Vzz_1e21_V_per_m2": 9.57, "asymmetry": 0.28, "isotope": "95Mo", "quadrupole_coupling_size_MHz": 5.09, "highest_NQR_line_MHz": 1.5}, "Mo4": {"Vzz_1e21_V_per_m2": 10.0, "asymmetry": 0.48, "isotope": "95Mo", "quadrupole_coupling_size_MHz": 5.34, "highest_NQR_line_MHz": 1.54}, "Mo5": {"Vzz_1e21_V_per_m2": 2.71, "asymmetry": 0.8, "isotope": "95Mo", "quadrupole_coupling_size_MHz": 1.44, "highest_NQR_line_MHz": 0.394}, "Mo6": {"Vzz_1e21_V_per_m2": 5.63, "asymmetry": 0.61, "isotope": "95Mo", "quadrupole_coupling_size_MHz": 2.99, "highest_NQR_line_MHz": 0.846}, "O1": {"Vzz_1e21_V_per_m2": 4.62, "asymmetry": 0.6, "isotope": "17O", "quadrupole_coupling_size_MHz": 2.86, "highest_NQR_line_MHz": 0.808}, "O2": {"Vzz_1e21_V_per_m2": -1.4, "asymmetry": 0.84, "isotope": "17O", "quadrupole_coupling_size_MHz": 0.869, "highest_NQR_line_MHz": 0.236}, "O3": {"Vzz_1e21_V_per_m2": -1.48, "asymmetry": 0.85, "isotope": "17O", "quadrupole_coupling_size_MHz": 0.916, "highest_NQR_line_MHz": 0.248}, "O4": {"Vzz_1e21_V_per_m2": -1.48, "asymmetry": 0.93, "isotope": "17O", "quadrupole_coupling_size_MHz": 0.918, "highest_NQR_line_MHz": 0.246}, "O5": {"Vzz_1e21_V_per_m2": 1.81, "asymmetry": 0.64, "isotope": "17O", "quadrupole_coupling_size_MHz": 1.12, "highest_NQR_line_MHz": 0.315}, "O6": {"Vzz_1e21_V_per_m2": 4.47, "asymmetry": 0.36, "isotope": "17O", "quadrupole_coupling_size_MHz": 2.77, "highest_NQR_line_MHz": 0.81}, "O7": {"Vzz_1e21_V_per_m2": 4.77, "asymmetry": 0.3, "isotope": "17O", "quadrupole_coupling_size_MHz": 2.95, "highest_NQR_line_MHz": 0.87}, "O8": {"Vzz_1e21_V_per_m2": 1.9, "asymmetry": 0.74, "isotope": "17O", "quadrupole_coupling_size_MHz": 1.18, "highest_NQR_line_MHz": 0.325}, "O9": {"Vzz_1e21_V_per_m2": 1.23, "asymmetry": 0.99, "isotope": "17O", "quadrupole_coupling_size_MHz": 0.762, "highest_NQR_line_MHz": 0.202}, "O10": {"Vzz_1e21_V_per_m2": 1.51, "asymmetry": 0.95, "isotope": "17O", "quadrupole_coupling_size_MHz": 0.935, "highest_NQR_line_MHz": 0.249}, "O11": {"Vzz_1e21_V_per_m2": 1.51, "asymmetry": 0.67, "isotope": "17O", "quadrupole_coupling_size_MHz": 0.937, "highest_NQR_line_MHz": 0.262}, "O12": {"Vzz_1e21_V_per_m2": 3.83, "asymmetry": 0.59, "isotope": "17O", "quadrupole_coupling_size_MHz": 2.37, "highest_NQR_line_MHz": 0.671}, "O13": {"Vzz_1e21_V_per_m2": 1.67, "asymmetry": 0.56, "isotope": "17O", "quadrupole_coupling_size_MHz": 1.03, "highest_NQR_line_MHz": 0.294}, "O14": {"Vzz_1e21_V_per_m2": 4.66, "asymmetry": 0.47, "isotope": "17O", "quadrupole_coupling_size_MHz": 2.89, "highest_NQR_line_MHz": 0.832}, "O15": {"Vzz_1e21_V_per_m2": 1.82, "asymmetry": 0.81, "isotope": "17O", "quadrupole_coupling_size_MHz": 1.13, "highest_NQR_line_MHz": 0.307}, "O16": {"Vzz_1e21_V_per_m2": 4.11, "asymmetry": 0.51, "isotope": "17O", "quadrupole_coupling_size_MHz": 2.55, "highest_NQR_line_MHz": 0.73}, "O17": {"Vzz_1e21_V_per_m2": 1.95, "asymmetry": 0.38, "isotope": "17O", "quadrupole_coupling_size_MHz": 1.21, "highest_NQR_line_MHz": 0.352}, "O18": {"Vzz_1e21_V_per_m2": -1.68, "asymmetry": 0.92, "isotope": "17O", "quadrupole_coupling_size_MHz": 1.04, "highest_NQR_line_MHz": 0.278}, "O19": {"Vzz_1e21_V_per_m2": -2.0, "asymmetry": 0.9, "isotope": "17O", "quadrupole_coupling_size_MHz": 1.24, "highest_NQR_line_MHz": 0.333}, "O20": {"Vzz_1e21_V_per_m2": 2.26, "asymmetry": 0.31, "isotope": "17O", "quadrupole_coupling_size_MHz": 1.4, "highest_NQR_line_MHz": 0.411}, "O21": {"Vzz_1e21_V_per_m2": 1.75, "asymmetry": 0.66, "isotope": "17O", "quadrupole_coupling_size_MHz": 1.08, "highest_NQR_line_MHz": 0.304}, "O22": {"Vzz_1e21_V_per_m2": 4.49, "asymmetry": 0.42, "isotope": "17O", "quadrupole_coupling_size_MHz": 2.78, "highest_NQR_line_MHz": 0.807}, "O23": {"Vzz_1e21_V_per_m2": 1.94, "asymmetry": 0.67, "isotope": "17O", "quadrupole_coupling_size_MHz": 1.2, "highest_NQR_line_MHz": 0.336}, "O24": {"Vzz_1e21_V_per_m2": 4.5, "asymmetry": 0.33, "isotope": "17O", "quadrupole_coupling_size_MHz": 2.78, "highest_NQR_line_MHz": 0.818}}}, "ground_state": {"method": "r²SCAN+U", "program": "dft", "energy_above_hull_meV_per_atom": 13, "magnetic_order": "antiferromagnetic"}, "notes_on_the_results": {"notes": ["By Löwdin's projections, Cu1's d orbitals hold 9.22 electrons, and dxy + dx²−y² − (dxz + dyz)/2 − dz² is −0.69, with z along the axis of Vzz; Cu2's d orbitals hold 9.22 electrons, and dxy + dx²−y² − (dxz + dyz)/2 − dz² is −0.69, with z along the axis of Vzz. These counts move charge from anions to cations, so they compare only between sites with like neighbours, and to about 0.03 electron. A positive imbalance makes Vzz more positive, but uneven p orbitals, which aren't counted, often outweigh it.", "Where the asymmetry is near 1, Vzz's sign and axis say little.", "The remaining notes are on the crystal's structure and ground state.", "The electrons with a U may settle in several states, and this is the lowest that a search found in this cell."]}, "run_times": {"this_property": ["r²SCAN+U single point with electric field gradients (80 atoms, 48 k-points, spin-polarised): 38 min on 16 vCPUs (Intel Xeon).", "r²SCAN+U single point (80 atoms, 48 k-points, spin-polarised): 22 min on 32 vCPUs (Intel Xeon).", "Together these used 22 vCPU-hours."]}}